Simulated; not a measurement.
{"formula": "CsRbTl2Te2", "space_group": "P-3m1", "property": "relaxed structure and formation energy", "method": {"name": "r²SCAN+rVV10", "program": "our DFT code"}, "notes": ["A learned potential took the relaxation's first steps, and DFT finished it. No distortion of lower symmetry was looked for, except any that an order of spins or orbitals brings, so the crystal may be unstable against one.", "The values with spin–orbit coupling rest on a further run, with no atom moved. All the others leave it out. In our tests on six compounds, our DFT code and VASP differed by 0.01 eV per atom on average in the coupling's effect on the formation energy.", "The hull is built from a list of measured and predicted phases of these elements, in the same method. Most of those were relaxed by a learned potential and then loosely by DFT, which in a few left the potential's cell as it was.", "Without spin–orbit coupling, which lowers free atoms of Tl, Pb, Bi and Po, the cohesive energy is too high.", "The formation energy is relative to bcc Cs, bcc Rb, hcp Tl and trigonal Te.", "Our list of phases has no other structure of this formula, so none was compared.", "The gap in r²SCAN+rVV10 is typically 20 to 30% too narrow, by our tests.", "With spin–orbit coupling a gap in r²SCAN+rVV10 is usually too narrow, so it needn't be nearer the real one than the gap without."], "structure": {"cell": {"a": 5.851, "c": 7.861}, "sites": [["Cs", "1a", 0, 0, 0], ["Rb", "1b", 0, 0, 0.5], ["Tl", "2d", "1/3", "2/3", 0.2967], ["Te", "2d", "1/3", "2/3", 0.7202]], "relaxed_in": "r²SCAN+rVV10", "before_relaxation": {"source": "a calculated one from the Alexandria database", "space_group": "P-3m1", "cell": {"a": 5.917, "c": 8.5}, "sites": [["Cs", "1a", 0, 0, 0], ["Rb", "1b", 0, 0, 0.5], ["Tl", "2d", "1/3", "2/3", 0.3179], ["Te", "2d", "1/3", "2/3", 0.7143]]}}, "values": {"formation_energy_eV_per_atom": -0.8, "energy_above_hull_meV_per_atom": 25, "cohesive_energy_eV_per_atom": 2.69, "band_gap_eV": 1.57, "gap_is_direct": false, "least_direct_gap_eV": 1.98, "density_g_per_cm3": 6.29, "volume_Å3_per_atom": 38.84, "magnetic_order": "none", "formation_energy_with_spin_orbit_eV_per_atom": -0.773, "band_gap_with_spin_orbit_eV": 1.23, "least_direct_gap_with_spin_orbit_eV": 1.38, "dimensions_of_bonding": 3, "is_polar": false, "nearest_neighbours_Å": {"Tl–Te": 3.33, "Rb–Tl": 3.74, "Cs–Rb": 3.93}, "neighbours": {"Cs": "2 Rb at 3.93 Å, 6 Te at 4.03 Å and 6 Tl at 4.10 Å [CsTe₆ octahedron, angles 87 to 93°]", "Rb": "6 Tl at 3.74 Å, 6 Te at 3.80 Å and 2 Cs at 3.93 Å [RbTe₆ octahedron, angles 79 to 101°]", "Tl": "4 Te (1 at 3.33 and 3 at 3.38 Å), 3 Rb at 3.74 Å and 3 Cs at 4.10 Å", "Te": "4 Tl (1 at 3.33 and 3 at 3.38 Å), 3 Rb at 3.80 Å and 3 Cs at 4.03 Å"}, "lowest_mixture_of_other_formulas": [{"formula": "CsTlTe", "space_group": "C2/m", "share_of_atoms": 0.5, "formation_energy_eV_per_atom": -0.855, "structure_is_from": "our own calculations"}, {"formula": "RbTlTe", "space_group": "Pnma", "share_of_atoms": 0.5, "formation_energy_eV_per_atom": -0.794, "structure_is_from": "Alexandria"}], "energy_above_that_mixture_meV_per_atom": 25}, "notes_on_the_results": {"notes": ["Through its 4 Te, Tl shares edges with 3 Tl, and corners with 6 Tl (Tl–Te–Tl 120°). That count leaves out Cs and Rb.", "No moments survive from a start with parallel spins.", "The band gap is indirect, from a point near k = (0.34, 0.3, 0.5) to a point near k = (0.17, 0.17, 0). The least direct gap lies at a point near k = (0.32, 0.31, 0.5). Here k is in the reciprocal axes of the conventional cell."], "on_the_method": {"known_error": "On compounds with a large volume per atom in our tests, it missed measured formation enthalpies by 0.06 eV per atom and volumes by 1.7% on average. Its competing phases and elements may have used any of our builds. Put on one zero, their energies agreed within 0.13 meV per atom in nine of ten, but about one magnetic run in fifty ended in another state."}}, "run_times": {"relaxation_and_ground_state": ["The learned potential PET-MAD, first guess at the structure, which DFT may not use (6 atoms): 11 s on 4 vCPUs (AMD EPYC).", "Our DFT code, r²SCAN+rVV10 single point, 2 runs (6 atoms, 36 k-points): 6 s and 9 s (spin-polarised) on 4 vCPUs (Intel Xeon).", "Our DFT code, r²SCAN+rVV10 relaxation (6 atoms, 36 k-points, 7 steps): 13 s on 4 vCPUs (Intel Xeon).", "Our DFT code, r²SCAN+rVV10 relaxation (6 atoms, 240 k-points, 5 steps): 11 s on 16 vCPUs (Intel Xeon).", "Our DFT code, r²SCAN+rVV10 single point with band energies, 5 runs (6 atoms, 48 k-points): from 6 s (bands at 19 k-points) to 9 s (bands at 40 k-points) on 4 vCPUs (Intel Xeon), summing to 38 s.", "Our DFT code, r²SCAN+rVV10+SOC single point with band energies, 2 runs (6 atoms, 36 k-points): 6 s (bands at 12 k-points) and 8 s (with a search for the band edges over many further k-points) on 16 vCPUs (Intel Xeon).", "Together these used 12 vCPU-minutes."]}}